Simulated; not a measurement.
{"kind": "a ferroelectric domain wall's energy and its barrier to moving", "material": "InN", "phase": "wurtzite (P6₃mc), whose non-polar parent has flat hexagonal layers. That phase is assumed, and needn't be the stable one, nor switch in practice", "condition": "a bulk crystal strained across its polar axis, by −4% in both directions, with c relaxed, as in a film", "wall": "180° wall on (11-20), the armchair inversion boundary", "method": "Plane-wave PAW DFT at 0 K, with no applied field and no zero-point energy, in our DFT code, whose builds are named with the runs below. The main method is r²SCAN+rVV10, on whose forces the structures were relaxed. The periodic cell has 60 sites and two walls, and is 25 Å long. Its first two vectors are the single domain's, and its third was free, under that domain's own stress, so that the energies are enthalpies. The two domains were joined at a plane and relaxed, from 3 starts. The learned potential PET-MAD then relaxed 15 shaken or shifted copies of one wall, and found no other low form that passed our tests. The step is a climbing elastic band of 7 images, on which one wall moves by 1.70 Å to its next like place, everywhere at once. PET-MAD relaxed 4 starting paths, and DFT 2 of them, with steps that the potential proposed. All that was done again in r²SCAN and PBEsol, each from its own relaxed crystal. The values in LDA and HSE06 are single points on the main method's structures, stretched to each one's own lattice, which tend to agree better than separate relaxations would. Our DFT code's energies are on a 3×3×1 k-mesh through Γ, where the relaxations had it shifted, at a cutoff of 540 eV (510 in HSE06). Its search for lower electronic states was on for each of those points. They began as closed shells, and all of the main method's were also tested with spin. A real wall moves far more easily, by small nuclei and with the help of heat.", "numerical_checks": "In a few early wurtzites and PbTiO₃, VASP's wall energies and barriers on the same structures lay within 3% of these. In 19 walls a search three times as wide changed no energy by over 0.1%, and lowered no barrier by over 3.4 mJ/m² (7%). In short cells of 17 wurtzites and PbTiO₃ the RPA's wall energies lay 3 to 14% over r²SCAN's, and its barriers within 9%. In AgI, CuI and CuBr its energies were 25 to 290% higher, and its barriers up to 41%. In nine fluorites its energies lay within 3%, but for the Pbca wall's, which were about 10 mJ/m² (35 to 71%) lower, and its barriers were up to 54% higher. In longer cells GaN's values moved by under 1%, and the energy and barrier of PbTiO₃'s 90° wall by 1.5 and 11%.", "series": ["The 180° wall on (11-20), the armchair inversion boundary, in bulk InN that is strained across its polar axis, changing the biaxial strain"], "lab_check": "No measured barrier or binding energy was found, nor any directly measured wall energy, so those are unchecked. The main method met five of six marks on walls' structure and gap, which were set beforehand. At GaN's (10-10) wall one domain's Ga layers lie 7.5 pm along c from the other's N layers, against a measured 8 ± 1 (7% less), and the wall expands by 4.7 pm, against 0 ± 4, which is the miss (1.7% of the planes' spacing; Labat et al., doi:10.1021/acsnano.5b03857). That plane is lower than (11-20), as is seen. The gap there is unchanged within 0.4%, where luminescence suggests a fall of 0.55% (arXiv:1607.04036). That met its mark only barely, so small changes of a gap shouldn't be trusted. In GaN with 31% Sc, the steps between facing columns are 2% larger for the metals, and 15% smaller for N, than those imaged in a film that its authors modelled at that share (arXiv:2312.08645).", "doubts": ["Some of these results are doubtful; see the notes after them."], "wall_energy_mJ_per_m2": {"r²SCAN+rVV10": 330.9, "r²SCAN": 301.9, "PBEsol": 298.0, "LDA": 328.0, "HSE06": 292.1}, "barrier_to_one_step_mJ_per_m2": {"r²SCAN+rVV10": 323.6, "r²SCAN": 316.8, "PBEsol": 314.3, "LDA": 336.7, "HSE06": 323.9}, "agreement": "The methods agree on the sign of the wall's energy, and span 12% of the largest value. The methods agree on the sign of the barrier, and span 7% of the largest value.", "frame": "The wall lies in the xy plane, with the domain A above it and B below, and a step moves it upwards, so that B grows. From the non-polar parent, A's cations are shifted against its anions towards +x, and B's towards −x, and at a 90° wall both towards +z as well. A row is a line of atoms along x.", "in_r²SCAN+rVV10": {"single_domain": {"lattice_Å": {"a": 3.396, "c": 5.888}, "tensile_stress_GPa": {"a": -11.7, "c": 0.0}}, "expansion_across_the_wall_pm": 8, "offset_of_A's_cation_lattice_from_B's_along_x_and_y_pm": [79, 0], "rows_across_the_wall": {"columns": "element, height above the wall (Å), shift along x (Å) from the middle of its three anions in the basal plane and the two along c", "rows": ["In -5.9 -0.805", "In -5.9 -0.805", "In -4.2 -0.809", "In -4.2 -0.809", "In -2.5 -0.815", "In -2.5 -0.815", "In -0.8 -0.607", "In -0.8 -0.607", "In 0.8 0.607", "In 0.8 0.607", "In 2.5 0.814", "In 2.5 0.814", "In 4.2 0.809", "In 4.2 0.809", "In 5.9 0.805", "In 5.9 0.805"]}, "bonds_and_charges": {"about": "An ion's neighbours are the counter-ions within 1.27 times the mean of its three shortest bonds.", "in_a_domain": {"In": {"ions_by_number_of_neighbours": {"4": 2}, "shortest_mean_longest_bond_Å": [2.12, 2.125, 2.139], "least_and_most_Bader_charge": [1.56, 1.56]}, "N": {"least_and_most_Bader_charge": [-1.56, -1.56]}}, "within_2.9_Å_of_the_wall": {"In": {"ions_by_number_of_neighbours": {"4": 8}, "shortest_mean_longest_bond_Å": [2.079, 2.115, 2.17], "least_and_most_Bader_charge": [1.56, 1.57]}, "N": {"least_and_most_Bader_charge": [-1.57, -1.56]}}, "the_same_at_the_top_of_the_step": {"In": {"ions_by_number_of_neighbours": {"3": 1, "4": 5}, "shortest_mean_longest_bond_Å": [2.056, 2.108, 2.244], "least_and_most_Bader_charge": [1.52, 1.58]}, "N": {"least_and_most_Bader_charge": [-1.6, -1.55]}}}, "step": {"wall's_area_in_the_cell_Å2": 34.6, "images'_energies_meV": [0, 133, 517, 699, 558, 699, 518, 130, 0], "share_of_the_step's_dipole_by_formal_charges": [0.0, 0.08, 0.2, 0.33, 0.5, 0.67, 0.8, 0.93, 1.0], "furthest_move": "N, by 0.85 Å", "order": "The cell's 2 moving rows go one after another."}}, "in_r²SCAN": {"lattice_Å": {"a": 3.406, "c": 5.899}, "tensile_stress_GPa": {"a": -11.7, "c": 0.0}}, "in_PBEsol": {"lattice_Å": {"a": 3.396, "c": 5.891}, "tensile_stress_GPa": {"a": -11.2, "c": 0.0}}, "band_edges": {"about": "On the k-mesh, with the potentials lined up in the middles of the domains.", "r²SCAN+rVV10": {"gap_of_a_single_domain_eV": 0.001, "gap_of_the_cell_with_walls_eV": 0.016, "shifts_of_its_valence_and_conduction_edges_eV": [0.0, 0.02]}, "HSE06": {"gap_of_a_single_domain_eV": 0.658, "gap_of_the_cell_with_walls_eV": 0.747, "shifts_of_its_valence_and_conduction_edges_eV": [0.0, 0.08]}}, "structure_in_r²SCAN+rVV10": {"about": "The atoms within 5.5 Å of the plane where the domains were joined, in Å.", "cell": [[5.888, 0.0, 0.0], [0.0, 5.882, 0.0], [0.0, 2.941, 25.632]], "atoms": ["In -0.399 1.864 -4.282", "In 2.545 3.823 -4.282", "N 0.408 3.824 -4.281", "N 3.352 1.864 -4.281", "In -0.399 4.807 -2.581", "In 2.545 0.881 -2.581", "N 0.418 0.873 -2.590", "N 3.361 4.815 -2.590", "In -0.358 1.882 -0.914", "In 2.586 3.806 -0.914", "N 0.417 3.811 -0.925", "N 3.360 1.876 -0.925", "In 0.354 4.823 0.922", "In 3.298 0.864 0.923", "N -0.420 0.870 0.935", "N 2.524 4.818 0.935", "In 0.396 1.866 2.591", "In 3.340 3.822 2.591", "N -0.421 3.814 2.598", "N 2.523 1.874 2.598", "In 0.396 4.806 4.290", "In 3.340 0.882 4.290", "N -0.410 0.883 4.292", "N 2.534 4.805 4.292"]}, "notes_on_the_results": {"doubts": ["In r²SCAN+rVV10 the filled and empty levels of one structure lie only 0.00 eV apart, so its charges may not be where they are named.", "In LDA the filled and empty levels of one structure lie only 0.00 eV apart, so its charges may not be where they are named.", "In r²SCAN the filled and empty levels of one structure lie only 0.00 eV apart, so its charges may not be where they are named.", "In PBEsol the filled and empty levels of one structure lie only 0.00 eV apart, so its charges may not be where they are named."]}, "run_times": ["r²SCAN+rVV10 relaxation of the unit cell in our DFT code, with starts or steps proposed by the learned potential PET-MAD, and its Berry phases (4 atoms): 31 s on 8 vCPUs (AMD EPYC).", "r²SCAN+rVV10 relaxation of the unit cell in our DFT code, with starts or steps proposed by the learned potential PET-MAD (4 atoms): 45 s on 8 vCPUs (AMD EPYC).", "r²SCAN+rVV10 relaxations and elastic bands of a clean wall in our DFT code, with starts or steps proposed by the learned potential PET-MAD (60 atoms): 508 s on 16 vCPUs (AMD EPYC).", "r²SCAN+rVV10 single points in our DFT code, with a search for lower electronic states (60 atoms): 291 s on 16 vCPUs (AMD EPYC).", "LDA relaxation of the unit cell in our DFT code, with starts or steps proposed by the learned potential PET-MAD, 2 runs (4 atoms): 38 to 52 s each on 8 vCPUs (AMD EPYC).", "LDA single points in our DFT code, with a search for lower electronic states (60 atoms): 24 s on 16 vCPUs (AMD EPYC).", "HSE06 relaxation of the unit cell in our DFT code, with starts or steps proposed by the learned potential PET-MAD, 2 runs (4 atoms): 29 to 33 s each on 8 vCPUs (AMD EPYC).", "HSE06 single points in our DFT code, with a search for lower electronic states (60 atoms): 24 s on one H200.", "r²SCAN relaxation of the unit cell in our DFT code, with starts or steps proposed by the learned potential PET-MAD, and its Berry phases (4 atoms): 30 s on 8 vCPUs (AMD EPYC).", "r²SCAN relaxation of the unit cell in our DFT code, with starts or steps proposed by the learned potential PET-MAD (4 atoms): 45 s on 8 vCPUs (AMD EPYC).", "r²SCAN relaxations and elastic bands of a clean wall in our DFT code, with starts or steps proposed by the learned potential PET-MAD (60 atoms): 281 s on 16 vCPUs (AMD EPYC).", "r²SCAN single points in our DFT code, with a search for lower electronic states (60 atoms): 34 s on 16 vCPUs (AMD EPYC).", "PBEsol relaxation of the unit cell in our DFT code, with starts or steps proposed by the learned potential PET-MAD, 2 runs (4 atoms): 35 to 46 s each on 8 vCPUs (AMD EPYC).", "PBEsol relaxations and elastic bands of a clean wall in our DFT code, with starts or steps proposed by the learned potential PET-MAD (60 atoms): 803 s on 16 vCPUs (AMD EPYC).", "PBEsol single points in our DFT code, with a search for lower electronic states (60 atoms): 30 s on 16 vCPUs (AMD EPYC)."]}